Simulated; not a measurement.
{"formula": "Y2Pt3Zn5", "space_group": "Cmc2_1", "property": "relaxed structure and formation energy", "method": {"name": "r²SCAN", "program": "our DFT code", "known_error": "On alloys and other crystals with few anions or none in our tests, it missed measured formation enthalpies by 0.05 eV per atom and volumes by 1.5% on average. Its competing phases and elements may have used any of our builds. Put on one zero, their energies agreed within 0.13 meV per atom in nine of ten, but about one magnetic run in fifty ended in another state."}, "notes": ["A learned potential took the relaxation's first steps, and DFT finished it. No distortion of lower symmetry was looked for, except any that an order of spins or orbitals brings, so the crystal may be unstable against one.", "The values with spin–orbit coupling rest on a further run, with no atom moved. All the others leave it out. In our tests on six compounds, our DFT code and VASP differed by 0.01 eV per atom on average in the coupling's effect on the formation energy.", "The hull is built from a list of measured and predicted phases of these elements, in the same method. Most of those were relaxed by a learned potential and then loosely by DFT, which in a few left the potential's cell as it was.", "In our tests the cohesive energies of 22 transition metals missed by 0.4 eV per atom on average, and a compound carries its elements' errors in proportion.", "The states at the Fermi level are averaged over about 0.1 eV.", "A label such as Y1 counts that element's sites, in the structure's order.", "The formation energy is relative to hcp Y (ferromagnetic in r²SCAN, unlike the real metal; the moments lower that metal by about 40 meV per Y atom), fcc Pt and hcp Zn.", "Our list of phases has no other structure of this formula, so none was compared."], "values": {"formation_energy_eV_per_atom": -0.773, "energy_above_hull_meV_per_atom": 43, "cohesive_energy_eV_per_atom": 4.04, "band_gap_eV": 0.0, "states_at_fermi_level_per_eV_per_atom": 0.4, "unenhanced_sommerfeld_coefficient_mJ_per_K2_per_mol_of_atoms": 0.95, "density_g_per_cm3": 10.16, "volume_Å3_per_atom": 17.81, "magnetic_order": "none", "formation_energy_with_spin_orbit_eV_per_atom": -0.756, "band_gap_with_spin_orbit_eV": 0.0, "states_at_fermi_level_with_spin_orbit_per_eV_per_atom": 0.41, "dimensions_of_bonding": 3, "is_polar": true, "nearest_neighbours_Å": {"Pt–Zn": 2.53, "Zn–Zn": 2.57, "Y–Pt": 2.8}, "neighbours": {"Y1": "5 Pt (1 at 2.80, 2 at 2.98 and 2 at 3.13 Å), 8 Zn at 3.06 to 3.35 Å and 2 Y at 3.58 Å [1 more Pt at 3.55 Å]", "Y2": "4 Pt (2 at 2.95 and 2 at 3.06 Å) and 10 Zn at 3.03 to 3.31 Å", "Pt1": "6 Zn at 2.53 to 2.91 Å and 3 Y (1 at 2.80 and 2 at 2.95 Å)", "Pt2": "7 Zn at 2.57 to 2.62 Å and 2 Y at 3.06 Å", "Pt3": "5 Zn at 2.56 to 2.68 Å and 4 Y (2 at 2.98 and 2 at 3.13 Å)", "Zn1": "3 Pt (2 at 2.56 and 1 at 2.61 Å), 3 Zn (1 at 2.57 and 2 at 3.22 Å) and 4 Y (2 at 3.12, 1 at 3.14 and 1 at 3.22 Å)", "Zn2": "4 Pt (1 at 2.53, 1 at 2.60 and 2 at 2.62 Å), 5 Zn (1 at 2.60, 2 at 2.95 and 2 at 3.14 Å) and 3 Y (1 at 3.11 and 2 at 3.17 Å)", "Zn3": "4 Zn (1 at 2.57, 1 at 2.60 and 2 at 3.14 Å), 3 Pt (2 at 2.57 and 1 at 2.58 Å) and 3 Y (2 at 3.03 and 1 at 3.12 Å)", "Zn4": "4 Pt (1 at 2.60, 1 at 2.65 and 2 at 2.91 Å), 5 Zn (1 at 2.92, 2 at 2.95 and 2 at 3.22 Å) and 3 Y (1 at 3.31 and 2 at 3.35 Å)", "Zn5": "4 Pt (2 at 2.57, 1 at 2.61 and 1 at 2.68 Å), 1 Zn at 2.92 Å and 5 Y (2 at 3.06, 1 at 3.11 and 2 at 3.18 Å)"}, "shortest_distances_of_other_pairs_Å": {"Pt–Pt": 3.96}, "lowest_mixture_of_other_formulas": [{"formula": "YPt2Zn4", "space_group": "P4_2/mnm", "share_of_atoms": 0.7, "formation_energy_eV_per_atom": -0.72, "structure_is_from": "Alexandria"}, {"formula": "YPtZn", "space_group": "Pnma", "share_of_atoms": 0.3, "formation_energy_eV_per_atom": -1.04, "structure_is_by_analogy": true}], "energy_above_that_mixture_meV_per_atom": 43}, "structure": {"cell": {"a": 4.296, "b": 24.22, "c": 6.845}, "sites": [["Y", "4a", 0, 0.0216, 0], ["Y", "4a", 0, 0.3228, 0.061], ["Pt", "4a", 0, 0.1092, 0.733], ["Pt", "4a", 0, 0.2669, 0.5818], ["Pt", "4a", 0, 0.4499, 0.7845], ["Zn", "4a", 0, 0.1047, 0.3518], ["Zn", "4a", 0, 0.2038, 0.8885], ["Zn", "4a", 0, 0.208, 0.2677], ["Zn", "4a", 0, 0.3724, 0.5117], ["Zn", "4a", 0, 0.447, 0.1764]], "relaxed_in": "r²SCAN", "before_relaxation": {"source": "a calculated one from the Alexandria database", "space_group": "Cmc2_1", "cell": {"a": 4.299, "b": 24.628, "c": 6.928}, "sites": [["Y", "4a", 0, 0.0218, 0], ["Y", "4a", 0, 0.3229, 0.0669], ["Pt", "4a", 0, 0.11, 0.7382], ["Pt", "4a", 0, 0.2665, 0.5858], ["Pt", "4a", 0, 0.4515, 0.7857], ["Zn", "4a", 0, 0.1042, 0.355], ["Zn", "4a", 0, 0.2042, 0.8919], ["Zn", "4a", 0, 0.2073, 0.2729], ["Zn", "4a", 0, 0.3726, 0.5183], ["Zn", "4a", 0, 0.4466, 0.1754]]}}, "notes_on_the_results": {"notes": ["No lower state came from starting with parallel or opposed spins."]}, "run_times": {"relaxation_and_ground_state": ["The learned potential PET-MAD, first guess at the structure, which DFT may not use (20 atoms): 10 s on 4 vCPUs (Intel Xeon).", "Our DFT code, r²SCAN single point, 3 runs (20 atoms): from 53 s (135 k-points, light settings) to 63 s (120 k-points, light settings) on 4 vCPUs (Intel Xeon), summing to 2.9 min.", "Our DFT code, r²SCAN single point, 10 runs: from 22 s (20 atoms, 192 k-points, light settings) to 1.7 min (40 atoms, 96 k-points, spin-polarised, light settings) on 16 vCPUs, summing to 7.0 min.", "Our DFT code, r²SCAN relaxation (20 atoms, 120 k-points, 5 steps): 62 s on 16 vCPUs (Intel Xeon).", "Our DFT code, r²SCAN single point with band energies (20 atoms, 120 k-points, bands at 123 k-points): 56 s on 16 vCPUs (Intel Xeon).", "Our DFT code, r²SCAN single point with density of states (20 atoms, 100 k-points, 800-point k-mesh for the density of states): 50 s on 16 vCPUs (Intel Xeon).", "Our DFT code, r²SCAN+SOC single point with density of states (20 atoms, 100 k-points, 800-point k-mesh for the density of states): 1.8 min on 16 vCPUs (AMD EPYC).", "Together these used 3.3 vCPU-hours."]}}